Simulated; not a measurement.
{"formula": "Zn2PdO4", "space_group": "Imma", "property": "band gap under pressure", "method": {"name": "r²SCAN, from cells of slightly less and more volume with the shape and atoms relaxed, at 0 K", "program": "dft", "known_error": "In our tests of r²SCAN on nine mostly stiff crystals without moments, the gap's dE/d ln V was on average 1.0 eV from the measured one and its dE/dP 7 meV per GPa, though a soft crystal's error per GPa can be many times that."}, "notes": ["The remaining notes are on the crystal's structure and ground state.", "The gap of an oxide of Zn, Cd, In or tetravalent Sn in r²SCAN is often half the real one."], "caution": "Some of these results are doubtful; see the notes after them.", "structure": {"cell": {"a": 5.881, "b": 6.044, "c": 8.653}, "sites": [["Zn", "4c", 0.25, 0.25, 0.25], ["Zn", "4e", 0, 0.25, 0.6475], ["Pd", "4a", 0, 0, 0], ["O", "8h", 0, 0.0176, 0.2315], ["O", "8i", 0.2284, 0.25, -0.0008]], "relaxed_in": "r²SCAN", "starting_structure": "a guess, made by putting other elements into another crystal's structure, and relaxing or resizing it with learned potentials"}, "values": {"gap_slope_with_pressure_meV_per_GPa": -0.9, "gap_slope_with_log_volume_eV": 0.16, "least_direct_gap_slope_with_log_volume_eV": 0.06, "hydrostatic_bulk_modulus_GPa": 168}, "ground_state": {"method": "r²SCAN", "program": "dft", "energy_above_hull_meV_per_atom": 19, "band_gap_eV": 0.24, "magnetic_order": "none"}, "notes_on_the_results": {"notes": ["With 1% less and more volume (steps of 0.01 in ln V), and the shape and atoms relaxed, the pressure changes by +1.72 and −1.63 GPa, which is a bulk modulus of 168 GPa. Each 1% of volume changes a by 0.40%, b by 0.24% and c by 0.35%.", "The r²SCAN gap changes by −1 meV when squeezed and by +2 meV when stretched, so dE/d ln V is 0.16 eV and dE/dP is −0.9 meV per GPa.", "The least direct gap changes by 0 meV when squeezed and by +1 meV when stretched, so its dE/d ln V is 0.06 eV and its dE/dP is −0.4 meV per GPa.", "A slope of under 1 eV in the volume is within the method's error, so even its sign is unsure.", "The remaining notes are on the crystal's structure and ground state.", "The crystal lies 19 meV per atom above another structure of this formula, one from Alexandria in space group P4_122."]}, "run_times": {"this_property": ["r²SCAN relaxation in a fixed cell, 6 runs (14 atoms, 288 k-points): from 6 s (1 step) to 14 s (4 steps) on 16 vCPUs (AMD EPYC), summing to 64 s.", "r²SCAN single point with band energies, 3 runs (14 atoms, 144 k-points, bands at 153 k-points): 10 to 12 s each on 16 vCPUs (AMD EPYC), summing to 33 s.", "Together these used 26 vCPU-minutes."]}}